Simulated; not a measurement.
{"material": "amorphous Hf₅₇Si₂₄Mg₁₉ oxide", "nominal_atomic_percent": {"Hf": 20.28, "Mg": 6.76, "O": 64.41, "Si": 8.54}, "how_its_cells_were_made": "The learned potential PET-MAD-S 1.6 cooled 6 melts of about 99 atoms (starting temperature 4100 to 4400 K) at 90 to 96 K/ps, with its pressure corrected to DFT's, to 45% of their starting temperature, and then to 300 K in a few ps. VASP, in r²SCAN+rVV10 without spin, then relaxed each glass's atoms and volume at 0 K. Springs kept the hot anions from pairing. So fast a quench leaves more disorder than a real glass has, and the composition may really crystallise or unmix.", "cells": 6, "density": {"method": "The volume that VASP's r²SCAN+rVV10 gave after the learned potential's quench.", "known_error": "It was 4% from the measured density (root mean square) in 45 oxide glasses and dense films.", "g_per_cm3": 6.85}, "thermal_conductivity": {"method": "Calculated by the harmonic theory of Allen and Feldman, in r²SCAN+rVV10 without spin, by our plane-wave PAW DFT code. That relaxed each cell's atoms again at its volume, to 0.003 eV/Å, and found its force constants by perturbation theory, at 500 eV and Γ. They were interpolated to 4×4×4 wavevectors, with the long-ranged forces of the Born charges. A mode's diffusivity sums its couplings to the others by the heat flux, and we gave that sum's delta function a Gaussian's standard deviation of 1.2 to 1.3 meV, which is four spacings of the lower half of the modes. The modes have Bose–Einstein statistics, and the structure is frozen at every temperature. Anharmonicity, the long free paths of sound waves, any electrons' heat and a film's interfaces are left out.", "known_error": "It usually reads low, and it failed its check on films. For about 55 bulk oxide glasses at room temperature, it gave a median 0.8 of the measured value, and 0.65 to 1.1 for eight in ten. About a quarter of those were measured as diffusivities, which we multiplied by our own heat capacities. For 19 oxide and nitride films the median was 0.8 too, but that range was 0.5 to 1.6, and it predicted the changes between one laboratory's films no better than assuming none. In–Zn and In–Ga–Zn oxides read 0.45 to 0.75, and no oxide of Hf or Zr could be checked. Other temperatures are nearly unchecked, and the cold values can be much lower still, as Si₃N₄'s was at 100 K.", "numerical_tests": "In tests on three to fourteen oxide cells each, other k-points, a higher cutoff or HSE06 moved the value at 300 K by under 2%. Twice the atoms moved Al₂O₃'s by 2%, and SiO₂'s by −1 ± 8%. VASP's force constants, with our own sum, agreed within 3% in two cells.", "cautions": ["Some of these results are doubtful; see the notes after them."], "at_300_k_w_per_m_k": 0.754, "its_standard_error_over_the_cells": 0.01, "by_cell_at_300_k_w_per_m_k": {"1": 0.692, "2": 0.75, "3": 0.765, "4": 0.782, "5": 0.762, "6": 0.772}, "thermal_diffusivity_at_300_k_mm2_per_s": 0.314, "by_temperature_w_per_m_k": {"100 K": 0.363, "150 K": 0.508, "200 K": 0.617, "250 K": 0.696, "300 K": 0.754, "400 K": 0.828, "500 K": 0.87, "600 K": 0.897}, "notes_on_the_results": {"cautions": ["In cells 2 and 4, some interpolated modes away from Γ are imaginary, and are left out.", "In cell 4, halving or doubling the Gaussian changes the value at 100 K by 20%."]}}, "minimum_thermal_conductivity": {"method": "Cahill and Pohl's formula, for comparison, with the speeds of sound from Voigt's averages of VASP's r²SCAN+rVV10 elastic constants. For those a learned potential proposed how the ions follow a strain.", "known_error": "For about 75 oxides and nitrides, the value at 300 K was a median 1.0 times the measured one, and 0.7 to 1.6 for eight in ten. Such cells' Young's moduli average about a fifth under the measured ones, so the speeds are probably a tenth low.", "longitudinal_and_transverse_speeds_km_per_s": [4.98, 2.57], "at_300_k_w_per_m_k": 0.95, "at_high_temperature_w_per_m_k": 1.1}, "thermodynamics": {"method": "Our harmonic sums over the same r²SCAN+rVV10 modes of our DFT code, at constant volume.", "known_error": "They weren't checked against measurements. They leave out anharmonicity, expansion, the glass transition and the configurational entropy.", "heat_capacity_j_per_g_k": {"100 K": 0.139, "150 K": 0.212, "200 K": 0.271, "250 K": 0.316, "300 K": 0.351, "400 K": 0.398, "500 K": 0.426, "600 K": 0.444}, "vibrational_entropy_at_300_k_j_per_k_and_mole_of_atoms": 18.2, "zero_point_energy_mev_per_atom": 77.3}, "vibrations": {"method": "Our sums over the same harmonic r²SCAN+rVV10 modes and Allen–Feldman diffusivities of our DFT code, with the cells pooled. A participation ratio is 1 where all atoms share a mode's energy equally.", "known_error": "They weren't checked against measurements. In four cells of various glasses, VASP's wavenumbers agreed within about 5 cm⁻¹ (root mean square). So small a cell describes the lowest band poorly, and overstates a localised mode's participation ratio.", "columns": ["per cent of the modes", "their mean diffusivity in mm²/s", "per cent of the conductivity at 300 K", "their mean participation ratio at Γ", "per cent of the infrared intensity at Γ, by the Born charges of every cell"], "by_wavenumber_per_cm": {"0 to 100": [8.3, 0.556, 20.4, 0.19, 0.7], "100 to 200": [16.2, 0.339, 23.6, 0.29, 3.8], "200 to 300": [14.8, 0.288, 16.9, 0.38, 12.0], "300 to 400": [14.3, 0.28, 14.3, 0.36, 16.5], "400 to 500": [13.4, 0.269, 11.1, 0.34, 18.8], "500 to 600": [11.3, 0.255, 7.5, 0.3, 14.1], "600 to 700": [6.5, 0.268, 3.8, 0.23, 6.5], "700 to 800": [4.0, 0.144, 1.0, 0.13, 4.2], "800 to 900": [3.6, 0.095, 0.4, 0.08, 6.9], "900 to 1000": [4.8, 0.142, 0.7, 0.1, 9.5], "1000 to 1100": [2.5, 0.169, 0.3, 0.07, 6.4], "1100 to 1200": [0.3, 0.048, 0.0, 0.02, 0.7]}}, "dielectric_response": {"method": "Perturbation theory in r²SCAN+rVV10 by our DFT code, on a shifted 2×2×2 mesh, with the ions' part from the harmonic modes at Γ. One soft mode can dominate that part in a cell, so these are medians over every cell.", "known_error": "These weren't themselves checked against measurements. In 356 oxide cells both constants were a median 2% above those of a method in VASP, whose static constant erred by about 25% against measured oxides. That one was 1.6 to 1.8 times too high for five of nine films with much La or Zr, and only 0.4 to 0.6 of the four highest measured constants, those of Nb₂O₅, SrTa₂O₆, LaLuO₃ and a bismuth borate.", "electronic_dielectric_constant": 3.62, "static_dielectric_constant": 14.5, "mean_born_charges_e": {"Hf": 4.84, "Mg": 2.18, "O": -2.2, "Si": 3.42}}, "run_times": ["r²SCAN+rVV10 relaxation, perturbation theory with a field and Allen–Feldman sums in our DFT code, 6 runs (98 to 101 atoms): 550 to 800 s each on 16 vCPUs (AMD EPYC)."]}